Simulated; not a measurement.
{"formula": "NiCuAs", "space_group": "P4/nmm", "property": "plasma frequency and Fermi velocity", "method": {"name": "r²SCAN", "program": "The DFT code and BoltzTraP2 26.3.1", "known_error": "In our tests on 28 metals, its plasma frequencies missed the measured ones by 13% in the median and were mostly too high, most of all in the magnets Fe and FeSn, at 1.7 and 2.6 times the measured."}, "notes": ["BoltzTraP2 interpolated the bands from 250 irreducible k-points. The sums over the Fermi surface are at 300 K, without spin–orbit coupling. The plasma frequency is Drude's, unscreened. All electrons are taken to have one mean free path λ, which isn't calculated. Correlations that make electrons heavier are left out."], "values": {"plasma_frequency_eV": 5.53, "rms_fermi_velocity_1e5_m_per_s": 5.04, "resistivity_times_mean_free_path_1e-16_ohm_m2": 8.4, "lowest_plasma_frequency_eV": 5.25, "highest_plasma_frequency_eV": 5.66, "resistivity_times_mean_free_path_along_best_axis_1e-16_ohm_m2": 7.92, "resistivity_times_mean_free_path_along_worst_axis_1e-16_ohm_m2": 9.55}, "structure": {"origin_choice": 2, "cell": {"a": 3.738, "c": 5.693}, "sites": [["Ni", "2a", 0.75, 0.25, 0], ["Cu", "2c", 0.25, 0.25, 0.3093], ["As", "2c", 0.25, 0.25, 0.7332]], "relaxed_in": "r²SCAN", "starting_structure": "a calculated one from the Alexandria database"}, "ground_state": {"method": "r²SCAN", "program": "dft", "energy_above_hull_meV_per_atom": 67, "magnetic_order": "none"}, "notes_on_the_results": {"notes": ["The plasma frequency is 5.66 eV in the ab plane and 5.25 along c, with a root mean square of 5.53. On their own k-mesh, these sums have 0.61 states per eV and atom at the Fermi level.", "The resistivity times λ is 7.92 × 10⁻¹⁶ Ω m² in the ab plane and 9.55 along c, with a harmonic mean of 8.40."]}, "run_times": {"this_property": ["r²SCAN single point with band energies, 3 runs (6 atoms, 576 k-points): from 14 s (bands at 105 k-points) to 20 s (bands at 320 k-points) on 4 vCPUs (AMD EPYC), summing to 53 s.", "BoltzTraP2, band interpolation and Boltzmann transport, 2 runs (6 atoms, 4 bands): 7 s (250 irreducible k-points) and 8 s (105 irreducible k-points) on 4 vCPUs (AMD EPYC).", "Together these used 4.5 vCPU-minutes."]}}